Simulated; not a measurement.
{"formula": "SrCaIrSi", "space_group": "R3m", "property": "electric field gradients and quadrupole couplings", "method": {"name": "r²SCAN+rVV10", "program": "dft", "known_error": "These runs use's own PAW data, which differ from the ground state's."}, "notes": ["The gradients are for atoms at rest. Vzz is the tensor's principal value of largest size. A coupling is the size of eQVzz/h, for the isotope's tabulated quadrupole moment Q (Stone, IAEA, INDC(NDS)-0833, 2021).", "Spin–orbit coupling is left out, which can move the gradients at and beside Ir. In our tests it moved some heavy elements' by next to nothing, and Bi's in Bi₂Se₃ by over half."], "caution": "Some of these results are doubtful; see the notes after them.", "values": {"sites": {"Sr": {"Vzz_1e21_V_per_m2": -3.96, "asymmetry": 0.0, "isotope": "87Sr", "quadrupole_coupling_size_MHz": 29.2, "highest_NQR_line_MHz": 4.86}, "Ca": {"Vzz_1e21_V_per_m2": -0.2, "asymmetry": 0.0, "isotope": "43Ca", "quadrupole_coupling_size_MHz": 0.196, "highest_NQR_line_MHz": 0.042}, "Ir": {"Vzz_1e21_V_per_m2": 18.4, "asymmetry": 0.0, "Vzz_axis": "along c", "isotope": "191Ir", "quadrupole_coupling_size_MHz": 363, "highest_NQR_line_MHz": 181}, "Si": {"Vzz_1e21_V_per_m2": 5.41, "asymmetry": 0.0}}}, "structure": {"cell": {"a": 4.104, "c": 23.994}, "sites": [["Sr", "3a", 0, 0, 0], ["Ca", "3a", 0, 0, 0.1731], ["Ir", "3a", 0, 0, 0.4244], ["Si", "3a", 0, 0, 0.7585]], "relaxed_in": "r²SCAN+rVV10", "starting_structure": "a calculated one from the Alexandria database"}, "ground_state": {"method": "r²SCAN+rVV10", "program": "dft", "energy_above_hull_meV_per_atom": 56, "magnetic_order": "none"}, "notes_on_the_results": {"notes": ["By Löwdin's projections in the DFT code, Ir's d orbitals hold 8.20 electrons, and dxy + dx²−y² − (dxz + dyz)/2 − dz² is −0.15, with z along the axis of Vzz. These counts move charge from anions to cations, so they compare only between sites with like neighbours, and to about 0.03 electron. A positive imbalance makes Vzz more positive, but uneven p orbitals, which aren't counted, often outweigh it.", "The gradient at Ir is less sure than the known error says.", "At Sr, Ca and Si, a coarser mesh of k-points may change the gradient by up to a quarter, or by 0.04 × 10²¹ V/m² where it is small."]}, "run_times": {"this_property": ["r²SCAN+rVV10 single point with electric field gradients (4 atoms, 10,584 k-points): 2.1 min on 4 vCPUs (Intel Xeon).", "r²SCAN+rVV10 single point with electric field gradients on a coarser k-mesh as a check (4 atoms, 4,000 k-points): 1.9 min on 4 vCPUs (Intel Xeon).", "r²SCAN+rVV10 single point (4 atoms, 2,048 k-points): 44 s on 4 vCPUs (Intel Xeon).", "Together these used 19 vCPU-minutes."]}}